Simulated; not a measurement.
{"material": "amorphous SiO₂/largely crystalline HfO₂ with an oxide layer of Sm, at 3.6×10¹⁴ cations/cm²", "family": "thinner and thicker dipole layers between amorphous silica and largely crystalline hafnia", "design": {"dopant": "Sm", "codopant": null, "share": 50, "cations": 4}, "added_cations_1e14_per_cm2": {"Sm": 3.63}, "method": "Learned potentials made this structure. NEP89 quenched the two films, and PET-MAD relaxed them, and then, with every mass set to 25 u, melted the middle of the stack at 5000 K, held it at 3200 K for 4.5 ps, cooled it to 1400 K in 9 ps and then to 100 K, and relaxed it. r²SCAN in our DFT code at 500 eV (PAW, Γ point, dipole correction) then relaxed it for up to 12 steps, towards 0.12 eV/Å. Atoms tagged 0 stayed where the potentials put them, and those tagged 2 moved as one body. The undoped stacks' and crystalline oxides' values were calculated beforehand in our DFT code, with the same PAW files. A threshold shift is the vacuum step of a blank, which is the same stack with a layer of HfO₂, less this stack's. The learned potential is poor for open 4f shells, so it melted Y in place of Sm, and only the DFT relaxation tells the two apart. There Sm is trivalent, with its 4f electrons held in the core, so their levels are left out of the gap. The blank's layer has as many cations as this one. What HSE06 adds to the blank is taken from a blank with eight. No cell was tested for whether bonds still join the silica to the hafnia.", "check_against_measurements": "At this dose the method failed its check. With La, Al and Y, mean shifts from the blank were 0.165 V off, where predicting no shift gives 0.166, though the three came out in the measured order. From the stack with no layer, which wasn't the check's zero, they were 0.05 V off. The measured values were interpolated or scaled from other doses, and the other elements and quantities are unchecked at this one. No measured shift was compared for Sm.", "limits": "There is no silicon channel, gate metal or fixed charge, and the layer was put at the interface by hand. The potentials have no explicit long-range electrostatics. PET-MAD's energies favour large dipoles more than r²SCAN's do, so it probably exaggerates differences between layers. The slab's free faces can set its gap. The melt's height is fixed by an assumed volume for each oxide, which the added thickness mostly repeats.", "note": "This is one small glass. Its step scatters from glass to glass by 0.6 to 1.2 V, depending on the layer, so only the mean of many is a prediction. A state's shares are as our DFT code divides it among the atoms, and another division would give other shares.", "caution": "Some of these results are doubtful; see the notes after them.", "zero_of_the_shifts": "The blank only adds HfO₂ to HfO₂, which should shift nothing, yet its vacuum step lies 0.21 ± 0.05 V from that of the stack with no layer, for an unknown cause. So the zero of these shifts is unsure by about that much, and those from the blank were mostly more negative than the measured ones.", "threshold_shift_of_all_cells_V": {"mean": -0.344, "standard_error": 0.074, "cells": 128, "mean_from_the_stack_with_no_layer": -0.13}, "r2SCAN": {"vacuum_step_hafnia_less_silica_eV": -1.362, "slab_gap_eV": 3.923, "highest_filled_state_shares": {"O": 0.96, "Si": 0.01, "Hf": 0.03, "Sm": 0.0}, "lowest_empty_state_shares": {"O": 0.46, "Si": 0.0, "Hf": 0.54, "Sm": 0.0}, "threshold_shift_V": -0.506, "largest_force_left_eV_per_angstrom": 0.108, "dopants": {"Sm": {"effective_coordination_number": 5.19, "oxygen_bond_angstrom": 2.316, "share_of_its_oxygens_on_Si": 0.43, "share_of_its_oxygens_on_Hf": 0.65}}, "Si_O_Si_bridges": 43, "oxygens_on_one_Si": 10, "O_O_bonds": 0}, "structure_from_the_learned_potentials": {"cell_angstrom": [10.5, 10.5, 28.0], "elements": "O O O O Si O O Si Si Si O O Si O O O O Si Si O O O O O Si Si O Si O O O O O Si Si Si O Si Si Si Si O O O O O O Si O O O O O O O O O O Si Si Si O O Si O O Si O O O Si O O O Hf O O Hf O O O Hf O O Hf O Hf Hf O O O O Hf Hf Hf O O O Hf Hf O O O O O O O Hf Hf Hf Hf O O Hf Hf O O O O Hf O O Hf Hf O Hf O Hf O O O Hf O O O O O O Hf O O O O O Sm O O Sm Sm O O O O Sm", "tags": "0100101111100111011011101001101010000000011100100110101000010000011011102121121212222122211211122112222222111111122211111211211212121212222212111111111111", "positions_angstrom": [[6.782, 2.084, 7.517], [9.033, 8.466, 12.627], [2.41, 1.189, 8.314], [6.141, 0.869, 5.277], [1.897, 5.08, 14.81], [6.708, 7.78, 6.545], [4.836, 7.438, 12.007], [0.218, 1.13, 11.438], [9.358, 6.215, 9.136], [5.521, 8.578, 13.045], [6.28, 5.199, 11.501], [4.824, 8.987, 5.398], [7.979, 6.825, 6.963], [7.944, 3.281, 12.007], [4.937, 6.317, 9.58], [2.938, 4.119, 13.963], [10.348, 5.186, 8.199], [2.566, 0.408, 9.739], [8.654, 7.346, 11.521], [9.706, 1.882, 7.919], [1.638, 1.306, 10.749], [6.683, 7.61, 13.747], [9.836, 7.157, 10.404], [5.014, 4.557, 7.714], [5.334, 0.608, 11.255], [10.426, 5.354, 6.583], [1.465, 5.712, 6.131], [8.734, 2.295, 13.052], [2.076, 9.396, 9.382], [2.702, 5.34, 8.409], [10.274, 2.344, 12.457], [10.083, 3.88, 6.027], [0.276, 10.33, 12.415], [9.359, 0.531, 8.754], [7.016, 2.098, 5.904], [4.957, 0.007, 6.005], [5.346, 5.989, 5.455], [6.513, 0.741, 8.374], [1.21, 9.049, 8.037], [5.143, 7.518, 6.065], [9.977, 2.309, 6.373], [7.198, 7.498, 10.802], [8.373, 0.681, 13.011], [2.219, 2.974, 17.435], [9.336, 6.486, 6.088], [7.905, 10.429, 8.392], [3.934, 0.217, 10.522], [2.366, 6.455, 7.282], [0.948, 1.643, 6.038], [5.953, 9.777, 11.986], [6.215, 1.059, 9.937], [7.331, 5.355, 7.153], [9.701, 9.584, 14.769], [8.602, 1.874, 5.564], [4.034, 3.954, 10.302], [1.222, 7.476, 7.827], [6.362, 3.542, 5.504], [3.753, 7.246, 6.928], [2.174, 0.802, 6.718], [5.754, 6.691, 10.902], [5.979, 4.816, 6.434], [10.334, 9.829, 8.312], [5.356, 10.391, 7.603], [4.13, 4.898, 9.03], [1.809, 9.721, 6.69], [1.107, 6.272, 14.097], [7.878, 4.78, 11.439], [3.577, 0.885, 5.897], [9.556, 0.902, 10.32], [8.429, 5.067, 9.929], [9.429, 9.956, 13.226], [8.545, 7.534, 8.283], [7.578, 5.599, 20.896], [7.791, 2.932, 17.319], [2.326, 6.718, 21.193], [2.284, 6.647, 18.978], [8.947, 9.665, 17.833], [9.328, 1.466, 21.194], [4.008, 8.224, 17.78], [7.576, 8.125, 20.704], [6.769, 0.812, 16.219], [4.076, 4.134, 22.293], [4.068, 2.878, 20.71], [5.826, 8.091, 22.656], [2.326, 1.469, 21.194], [8.645, 5.917, 12.369], [5.828, 6.717, 21.188], [4.075, 9.383, 22.291], [2.329, 5.284, 22.723], [2.367, 1.296, 19.192], [6.386, 4.715, 16.74], [0.573, 8.124, 20.707], [7.631, 8.079, 18.405], [0.254, 10.097, 16.515], [3.961, 2.335, 18.252], [5.829, 5.282, 22.717], [0.574, 2.875, 20.712], [4.51, 2.51, 16.194], [7.631, 0.807, 18.052], [5.827, 1.467, 21.193], [9.327, 2.839, 22.665], [2.324, 8.091, 22.662], [5.826, 0.031, 22.72], [2.327, 0.033, 22.721], [4.076, 0.352, 20.901], [7.576, 2.875, 20.709], [5.961, 2.036, 18.975], [9.498, 3.759, 16.161], [6.562, 4.285, 18.651], [0.526, 2.507, 18.548], [3.331, 9.662, 18.903], [2.532, 5.557, 16.247], [8.706, 5.498, 15.481], [0.576, 9.38, 22.292], [7.577, 9.379, 22.29], [9.327, 0.03, 22.721], [10.194, 4.175, 17.963], [6.43, 9.676, 18.489], [6.194, 6.384, 18.955], [6.583, 6.141, 15.187], [0.252, 7.908, 16.58], [7.577, 0.35, 20.903], [3.903, 6.168, 17.514], [6.401, 2.853, 15.685], [9.326, 8.088, 22.659], [0.617, 7.598, 18.5], [4.568, 4.339, 18.445], [7.578, 4.133, 22.29], [7.251, 7.71, 16.511], [9.326, 5.282, 22.719], [4.879, 6.786, 15.887], [0.577, 4.131, 22.296], [1.834, 0.177, 15.607], [5.825, 2.842, 22.661], [4.701, 9.252, 14.231], [0.577, 0.348, 20.902], [0.579, 5.597, 20.903], [2.325, 2.842, 22.666], [9.328, 6.716, 21.19], [4.068, 8.127, 20.707], [1.408, 9.464, 18.31], [4.076, 5.601, 20.902], [4.145, 0.336, 17.625], [9.294, 6.958, 19.05], [5.361, 9.303, 16.272], [5.141, 1.804, 12.315], [0.758, 3.894, 15.191], [9.844, 7.202, 14.733], [4.594, 3.829, 12.439], [6.043, 4.295, 14.235], [9.32, 1.529, 19.138], [10.369, 1.666, 16.74], [8.429, 2.753, 14.576], [2.346, 2.235, 15.427]]}, "structure_after_r2SCAN": {"cell_angstrom": [10.5, 10.5, 28.0], "elements": "O O O O Si O O Si Si Si O O Si O O O O Si Si O O O O O Si Si O Si O O O O O Si Si Si O Si Si Si Si O O O O O O Si O O O O O O O O O O Si Si Si O O Si O O Si O O O Si O O O Hf O O Hf O O O Hf O O Hf O Hf Hf O O O O Hf Hf Hf O O O Hf Hf O O O O O O O Hf Hf Hf Hf O O Hf Hf O O O O Hf O O Hf Hf O Hf O Hf O O O Hf O O O O O O Hf O O O O O Sm O O Sm Sm O O O O Sm", "tags": "0100101111100111011011101001101010000000011100100110101000010000011011102121121212222122211211122112222222111111122211111211211212121212222212111111111111", "positions_angstrom": [[6.782, 2.084, 7.517], [8.917, 8.531, 12.452], [2.41, 1.189, 8.314], [6.141, 0.869, 5.277], [1.744, 5.045, 14.661], [6.708, 7.78, 6.545], [4.769, 7.413, 11.883], [0.216, 1.126, 11.428], [9.364, 6.212, 9.108], [5.424, 8.557, 12.904], [6.245, 5.204, 11.416], [4.824, 8.987, 5.398], [7.979, 6.825, 6.963], [7.928, 3.294, 11.897], [4.905, 6.319, 9.506], [2.78, 4.058, 13.855], [10.348, 5.186, 8.199], [2.571, 0.401, 9.734], [8.595, 7.368, 11.399], [9.706, 1.882, 7.919], [1.656, 1.285, 10.773], [6.563, 7.628, 13.683], [9.841, 7.145, 10.37], [5.014, 4.557, 7.714], [5.346, 0.575, 11.224], [10.426, 5.354, 6.583], [1.465, 5.712, 6.131], [8.679, 2.294, 12.942], [2.073, 9.392, 9.382], [2.702, 5.34, 8.409], [10.254, 2.344, 12.439], [10.083, 3.88, 6.027], [0.225, 10.333, 12.412], [9.359, 0.531, 8.754], [7.016, 2.098, 5.904], [4.957, 0.007, 6.005], [5.346, 5.989, 5.455], [6.513, 0.741, 8.374], [1.21, 9.049, 8.037], [5.143, 7.518, 6.065], [9.977, 2.309, 6.373], [7.15, 7.492, 10.674], [8.286, 0.7, 12.836], [2.077, 2.95, 17.269], [9.336, 6.486, 6.088], [7.905, 10.429, 8.392], [3.945, 0.198, 10.493], [2.366, 6.455, 7.282], [0.948, 1.643, 6.038], [5.981, 9.716, 11.867], [6.216, 1.081, 9.926], [7.331, 5.355, 7.153], [9.494, 9.578, 14.66], [8.602, 1.874, 5.564], [4.01, 3.894, 10.229], [1.222, 7.476, 7.827], [6.362, 3.542, 5.504], [3.753, 7.246, 6.928], [2.174, 0.802, 6.718], [5.724, 6.683, 10.817], [5.979, 4.816, 6.434], [10.334, 9.829, 8.312], [5.356, 10.391, 7.603], [4.13, 4.898, 9.03], [1.809, 9.721, 6.69], [1.046, 6.244, 13.878], [7.837, 4.797, 11.365], [3.577, 0.885, 5.897], [9.564, 0.911, 10.308], [8.41, 5.078, 9.87], [9.315, 9.975, 13.121], [8.545, 7.534, 8.283], [7.399, 5.496, 20.688], [7.65, 2.861, 17.167], [2.147, 6.615, 20.984], [2.119, 6.513, 18.789], [8.758, 9.591, 17.664], [9.149, 1.363, 20.985], [3.841, 8.117, 17.611], [7.397, 8.022, 20.495], [6.652, 0.744, 16.047], [3.897, 4.031, 22.084], [3.889, 2.775, 20.501], [5.648, 7.988, 22.447], [2.147, 1.366, 20.986], [8.572, 5.961, 12.296], [5.649, 6.614, 20.979], [3.896, 9.28, 22.082], [2.15, 5.181, 22.514], [2.182, 1.211, 18.981], [6.234, 4.642, 16.598], [0.394, 8.021, 20.498], [7.461, 8.023, 18.255], [0.101, 9.986, 16.381], [3.793, 2.252, 18.048], [5.65, 5.18, 22.508], [0.395, 2.772, 20.503], [4.371, 2.442, 16.018], [7.458, 0.73, 17.887], [5.648, 1.364, 20.984], [9.148, 2.736, 22.456], [2.145, 7.988, 22.454], [5.647, -0.072, 22.511], [2.148, -0.07, 22.512], [3.897, 0.249, 20.692], [7.397, 2.772, 20.5], [5.79, 1.962, 18.775], [9.337, 3.731, 16.031], [6.397, 4.194, 18.505], [0.388, 2.439, 18.364], [3.175, 9.561, 18.71], [2.345, 5.52, 16.107], [8.538, 5.434, 15.349], [0.397, 9.277, 22.083], [7.398, 9.276, 22.081], [9.148, -0.074, 22.512], [10.07, 4.122, 17.816], [6.256, 9.616, 18.352], [5.988, 6.302, 18.777], [6.447, 6.074, 15.07], [0.08, 7.822, 16.405], [7.398, 0.247, 20.694], [3.756, 6.078, 17.351], [6.264, 2.775, 15.539], [9.147, 7.985, 22.45], [0.454, 7.456, 18.304], [4.414, 4.244, 18.272], [7.399, 4.03, 22.08], [7.08, 7.61, 16.384], [9.147, 5.179, 22.51], [4.704, 6.681, 15.697], [0.398, 4.028, 22.087], [1.675, -0.04, 15.434], [5.647, 2.739, 22.452], [4.487, 9.254, 13.968], [0.398, 0.245, 20.693], [0.4, 5.494, 20.694], [2.146, 2.739, 22.457], [9.15, 6.613, 20.981], [3.889, 8.024, 20.498], [1.25, 9.328, 18.145], [3.897, 5.498, 20.693], [3.964, 0.252, 17.439], [9.117, 6.873, 18.856], [5.208, 9.218, 16.041], [5.153, 1.717, 12.334], [0.557, 3.91, 15.019], [9.689, 7.138, 14.478], [4.496, 3.779, 12.391], [5.986, 4.244, 14.105], [9.17, 1.442, 18.926], [10.315, 1.606, 16.534], [8.316, 2.7, 14.458], [2.099, 2.105, 15.224]]}, "notes_on_the_results": {"known_limit": "Where our DFT code holds a lanthanide's 4f shell in the core, it uses pslibrary's PAW files with an added f projector. That projector was set by agreement with VASP, so a repeat in VASP isn't wholly independent. "}, "run_times": ["melt and quench of 2 cells with the learned potential PET-MAD, 64 runs (154 atoms): 2,962 to 6,970 s each on 4 vCPUs (AMD EPYC).", "r²SCAN relaxation in our DFT code, 128 runs (154 atoms): 125 to 928 s each on 16 vCPUs (AMD EPYC, Intel Xeon).", "HSE06 single point in our DFT code, 4 runs (154 atoms): 391 to 704 s each on 16 vCPUs (AMD EPYC, Intel Xeon)."]}